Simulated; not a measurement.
{"formula": "La5Ag", "space_group": "Cm", "property": "Bader charges", "method": {"name": "r²SCAN, with Bader's analysis of the density", "program": "our DFT code", "known_error": "In our tests on over 100 crystals, our DFT code's and VASP's mean charges of an element differed by 0.01 e in the median, and by about 0.3 e at most, in perchlorates, where our DFT code's match a calculation with all the electrons."}, "notes": ["Sites are numbered by element in the order of the structure's list, and are given only where an element's atoms differ by 0.05 e or more.", "A Bader charge is not an oxidation state: in a salt it's usually smaller, and in an alloy it also counts how the atoms share the space.", "Our own script averages the atoms' charges, and gives any maximum of the density on a bond between two like atoms of a non-metal or metalloid to those atoms.", "Electrons between the atoms, as in an electride, count as an atom's unless the density has a maximum there.", "The remaining notes are on the crystal's structure and ground state.", "The crystal's structure is within 0.1 Å of space group C2/m.", "r²SCAN can give a metal moments that are too large, or that the real one lacks, and can choose the wrong order."], "structure": {"cell": {"a": 12.935, "b": 3.853, "c": 9.069, "beta": 111.83}, "sites": [["La", "2a", 0, 0, 0], ["La", "2a", 0.0297, 0, 0.4416], ["La", "2a", 0.3092, 0, 0.1655], ["La", "2a", 0.3408, 0, 0.6102], ["La", "2a", 0.6695, 0, 0.8032], ["Ag", "2a", 0.6712, 0, 0.3064]], "relaxed_in": "r²SCAN", "starting_structure": "a calculated one from the Alexandria database"}, "values": {"mean_charges_e": {"La": 0.29, "Ag": -1.46}, "charges_of_unlike_sites_e": {"La1": 0.42, "La2": 0.27, "La3": 0.27, "La4": 0.42, "La5": 0.08}, "mean_basin_volumes_Å3": {"La": 35.3, "Ag": 33.2}}, "ground_state": {"method": "r²SCAN", "program": "our DFT code", "energy_above_hull_meV_per_atom": null, "magnetic_order": "ferrimagnetic"}, "run_times": {"this_property": ["Our DFT code, r²SCAN single point with Bader charges (6 atoms, 441 k-points, spin-polarised): 2.0 min on 16 vCPUs (Intel Xeon)."]}}